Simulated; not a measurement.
{"title": "Selective deposition: a molecule's loss from a full layer of SiMe₃(NMe₂) [(dimethylamino)trimethylsilane] on bare Pt(111), by H₂O [water]", "notation": "A star marks what is bound to the surface. Where an atom or a bond is called the face's, it may be the layer's.", "scope": "Only a few sorts of loss were searched, and “the by-product” is whatever leaves the layer. The co-reactant has to react within the layer. Any that splits elsewhere on the metal and diffuses in is left out. No other isomer of what leaves was searched.", "series": [{"series": "Selective deposition: a molecule's loss from a layer of SiMe₃(NMe₂) [(dimethylamino)trimethylsilane] on each surface, by H₂O [water]", "what_changes": "the surface"}, {"series": "Selective deposition: a molecule's loss from a layer of each inhibitor on bare Pt(111), by H₂O [water]", "what_changes": "the inhibitor"}, {"series": "Selective deposition: a molecule's loss from a layer of SiMe₃(NMe₂) [(dimethylamino)trimethylsilane] on bare Pt(111), by each co-reactant", "what_changes": "the co-reactant"}], "method": {"slab": "The slab was cut from the bulk crystal, with 4 atomic layers. The lowest 2 are held at the bulk's places. Its pattern was then repeated in a wider cell. It carries a layer of SiC₅H₁₄N from SiMe₃(NMe₂), held by C–Pt and N–Pt bonds (SiMe₃(NMe₂) → SiC₅H₁₄N* + ½ H₂), with 3 in the cell, or 1.8 per nm². Learned potentials proposed that packing, and it's full by our own criterion. For each sort of loss up to three molecules were tried, from the half that the potential finds better held (or the nearest pairs, for a disulfide), and the easiest is given. A weaker one may go sooner, and the last ones later. For this record DFT relaxed all but the 50 held atoms of the slab's 163 (Pt₁₀₀Si₃C₁₅H₄₂N₃), in a periodic cell of 13.88 by 13.88 Å at 120° (1.67 nm²) that is 27.5 Å high.", "dft": "Plane-wave PAW DFT, with a cutoff of 570 eV (around which the plane waves fade out), a 2×2 mesh of k-points shifted from Γ by 0.5 and 0.5 of a step, Gaussian smearing of 0.2 eV and a dipole correction. Each gas is one molecule in a box, at the same cutoff. Structures were converged on r²SCAN+rVV10's own forces, to 0.03 eV/Å unless a doubt says otherwise, by our optimiser, in which a learned potential only chooses the next point. Each energy is then a single point with a search for lower electronic states, magnetic ones included. The values in optB88-vdW, rev-vdW-DF2 and RPBE are such single points on r²SCAN+rVV10's structures, and not those methods' own minima or saddles. RPBE has no dispersion term, so can put a state that dispersion binds, as it does a large adsorbed molecule, far too high.", "search_for_poses": "The bound state is the lowest unreacted one that the searches for reactions met, so only places near the reacting sites were tried.", "search_for_reactions": "The sorts of reaction were chosen by rule, from the molecule's groups and the face's sites. Each was searched with the potential PET-MAD (PET-MAD-S 1.6, learned from r²SCAN without spin), with D3(BJ) added, from many docked starts at a few sites of each kind, by climbing from half-made bonds and by driving them. DFT followed the likeliest paths of the likeliest sorts, going by their tops and by how firmly their products are held. A product is its own path's, and a lower one may lie at another site. A saddle has a negative curvature in DFT, and was followed down on both sides. No barrier was searched for between the gas, the bound state and a path's own start. A lower path, or another reaction altogether, may exist.", "warnings": "The optimiser's points go through the program's interface for dynamics, which can warn of a trajectory's energy whenever the search jumps to an unrelated structure. A real change of electronic state at a given structure shows against its single point, and is then listed as a doubt.", "states": "All of these are r²SCAN+rVV10's, unless a key names another method. An atom's number is its place in the cell, and a bonded neighbour is any atom within about 1.3 times the sum of the covalent radii, which at a saddle can be a mere contact. Energies count from the surface before the step, with any arriving gas far away. An imaginary wavenumber is from DFT's curvature along a direction that the optimiser's model gave, so its size is a lower limit. Where a molecule has no bound empty level, its LUMO is a state of its box. A d band's centre is taken from 10 eV below the Fermi level to 5 eV above. The dipole is the whole cell's, and is positive where its positive end is on top. Lists of vibrations hold the other atoms still, and so can give a smaller imaginary one. Positions are those of the molecule and the atoms that hold it, with the vacuum along +z."}, "known_errors": ["This method's transition states missed our check against measurements: r²SCAN+rVV10 put 18 of 19, mostly of small molecules on silicon and metals, lower against the gas than experiments do, and was off by 0.38 eV on average (76% of their mean size, or 3.7 decades in a rate at 250 °C), and rev-vdW-DF2 by 0.30 eV (59%). A second check judged r²SCAN+rVV10's mean errors by pass marks that we fixed beforehand. Its measurements are mostly of small molecules, and its desorptions mostly of weakly bound ones, near 200 K. The 55 free-energy barriers to desorption from metals were 22% off, mostly too high, which passes, but is no better than guessing one value for all (rev-vdW-DF2 was 30% off, mostly too low, and misses). Without Au and Ag r²SCAN+rVV10's error is 32%, which would miss. The 31 on bare oxides and graphite were 18% off, which passes (rev-vdW-DF2 was 29% off, and misses). The 20 prefactors of desorption were 1.5 decades off, mostly too high, which only just passes, but is no better than guessing one value for all. The 16 free-energy barriers to a first reaction on metals were 26% off, mostly too low, which misses (rev-vdW-DF2 was 26% off, mostly too low, and misses). The 14 free-energy barriers to a layer's decomposition on metals were 51% off, mostly too high, which misses, and is no better than guessing one value for all (rev-vdW-DF2 was 50% off, and misses). The worst was four times too high, in a perfect layer that left its fragments no free site, and 3 more layers gave no value. The 10 chances that a precursor reacts at a collision were 4.2 decades off, too high in 8, which misses, and is no better than guessing one value for all (rev-vdW-DF2 was 4.0 decades off, too high in 8, and misses). About half of those references are our estimates from the dose that saturates a face, whereas the calculation is for its best site. The 12 chances that H₂ or CH₄ reacts at a collision with a metal were 1.6 decades off, too high in 12, which passes (rev-vdW-DF2 was 1.0 decades off, too high in 10, and passes). The 43 full layers' densities were 27% off, which misses. On metals the outcome was right for 42 of 43 molecules that react on heating, and 18 of 27 that leave whole, which misses. Another 5 of its slowest cases hadn't ended. No rate was checked for a precursor of Mo, Ru or Hf, on a native oxide, or for any precursor on a layer.", "Outside the rates, energies are electronic ones, extrapolated to no smearing, with no zero-point, thermal or entropy terms and no spin–orbit coupling. They hold for this slab and coverage, and the slab's size wasn't varied for this case.", "The layer is one small, perfect patch, and its neighbours' rearranging adds noise to every energy. A molecule beside a gap, a step or an earlier loss may go much sooner. One that has made further bonds to the face or to its neighbours, which this layer leaves out, may go much later.", "These are calculated steps on ideal slabs, and no forecast of whether or where a film grows, even where the methods agree. A rule that we built on such steps called 22 of 50 published cases of selective deposition rightly (44%), where always saying “no selectivity” gets 25."], "doubts": ["Some of these results are doubtful; see the notes after them."], "binding": {"value": {"quantity": "adsorption energy, which is negative where it binds. With its sign turned it's the barrier to desorption, if none lies in the way of adsorption", "eV": {"r²SCAN+rVV10": -0.42, "optB88-vdW": -0.36, "rev-vdW-DF2": -0.3, "RPBE": 0.21}, "agreement": "The slab's 3 methods with dispersion agree on the sign, and span 0.12 eV, or 29% of r²SCAN+rVV10's value. RPBE, without dispersion, has the opposite sign to r²SCAN+rVV10."}, "held_by": "no bond or hydrogen bond, going by distances", "shortest_distances_Å": {"its H to the face's Pt": 2.64}, "states": {"the surface alone": {"bonded_neighbours_Å": {"Pt93": "9 Pt at 2.75 to 2.79", "Pt94": "9 Pt at 2.74 to 2.82"}, "bader_charges_e": {"Pt93": -0.07, "Pt94": -0.09}, "work_function_eV": 3.6, "d_band_centres_from_the_fermi_level_eV": {"Pt93": -2.53, "Pt94": -2.51}, "dipole_e_Å": 2.05}, "the free molecule": {"bonded_neighbours_Å": {"O164": "H165 0.96, H166 0.96", "H165": "O164 0.96", "H166": "O164 0.96"}, "bader_charges_e": {"O164": -1.14, "H165": 0.57, "H166": 0.57}, "homo_lumo_gap_eV": {"r²SCAN+rVV10": 7.22}}, "the bound molecule": {"bonded_neighbours_Å": {"Pt93": "9 Pt at 2.74 to 2.79", "Pt94": "9 Pt at 2.74 to 2.82", "O164": "H166 0.97, H165 0.97", "H165": "O164 0.97", "H166": "O164 0.97"}, "bader_charges_e": {"Pt93": -0.09, "Pt94": -0.12, "O164": -1.17, "H165": 0.56, "H166": 0.56, "sum over the atoms from the gas": -0.05}, "work_function_eV": 3.8, "dipole_e_Å": 1.87}}, "vibrations": {"method": "r²SCAN+rVV10, harmonic, with imaginary wavenumbers written as negative", "moving_atoms": "H2O", "zero_point_energy_less_the_reactants_eV": 0.05, "wavenumbers_per_cm": [3665, 3586, 1627, 499, 258, 205, 159, 124, 75]}, "positions_Å": "Pt93 -2.76 1.61 12.77; Pt94 -1.39 4.01 12.79; O164 -2.78 3.02 15.86; H165 -2.54 3.63 15.14; H166 -3.14 2.29 15.33"}, "reactions": [{"sort": "the group's replacement by the co-reactant", "equation": "C₅H₁₄NSi* + H₂O → SiMe₃(NMe₂) + OH*", "reacting_bonds": {"where_the_path's_search_began": "at a Pt atom bonded to one C and nine Pt, for the second molecule that was tried", "bonds_to_form": ["H165–C102"], "bonds_to_break": ["O164–H165"], "pairs_that_the_search_drew_together": ["O164–Pt97"], "bonds_free_to_break_or_stay": ["C102–Pt97", "N114–Pt77"]}, "outcome": "One saddle was found on the path.", "values": [{"quantity": "barrier, from the bound molecule to the highest saddle", "eV": {"r²SCAN+rVV10": 1.49, "optB88-vdW": 1.54, "rev-vdW-DF2": 1.46, "RPBE": 1.61}, "agreement": "The slab's 3 methods with dispersion span 0.08 eV, or 5% of r²SCAN+rVV10's value."}, {"quantity": "energy of the highest saddle, from the reactants apart", "eV": {"r²SCAN+rVV10": 1.06, "optB88-vdW": 1.18, "rev-vdW-DF2": 1.16, "RPBE": 1.81}, "agreement": "The slab's 3 methods with dispersion agree on the sign, and span 0.12 eV, or 11% of r²SCAN+rVV10's value. RPBE, without dispersion, has the same sign as r²SCAN+rVV10."}, {"quantity": "reaction energy with all the products on the surface, from the reactants apart", "eV": {"r²SCAN+rVV10": 0.47, "optB88-vdW": 0.44, "rev-vdW-DF2": 0.54, "RPBE": 0.95}, "agreement": "The slab's 3 methods with dispersion agree on the sign, and span 0.10 eV, or 21% of r²SCAN+rVV10's value. RPBE, without dispersion, has the same sign as r²SCAN+rVV10."}, {"quantity": "reaction energy with the by-product in the gas, from the reactants apart", "eV": {"r²SCAN+rVV10": 1.73, "optB88-vdW": 1.56, "rev-vdW-DF2": 1.47, "RPBE": -0.1}, "agreement": "The slab's 3 methods with dispersion agree on the sign, and span 0.26 eV, or 15% of r²SCAN+rVV10's value. RPBE, without dispersion, has the opposite sign to r²SCAN+rVV10."}, {"quantity": "desorption energy of the by-product, which includes the surface's relaxation afterwards, with no barrier searched for", "eV": {"r²SCAN+rVV10": 1.25, "optB88-vdW": 1.12, "rev-vdW-DF2": 0.94, "RPBE": -1.05}, "agreement": "The slab's 3 methods with dispersion agree on the sign, and span 0.31 eV, or 25% of r²SCAN+rVV10's value. RPBE, without dispersion, has the opposite sign to r²SCAN+rVV10."}], "states": [{"state": "the path's start", "is": "a minimum", "energy_eV": -0.26, "lengths_Å": {"H165–C102": 3.2, "O164–H165": 0.97, "O164–Pt97": 4.05, "C102–Pt97": 2.06, "N114–Pt77": 2.21}}, {"state": "the saddle", "is": "a saddle", "energy_eV": 1.06, "lengths_Å": {"H165–C102": 1.3, "O164–H165": 1.39, "O164–Pt97": 3.15, "C102–Pt97": 2.33, "N114–Pt77": 2.28}, "angles_deg": {"O164–H165–C102": 156, "Pt97–C102–H165": 66}, "imaginary_wavenumber_per_cm": 1190, "bonded_neighbours_Å": {"Pt77": "N114 2.28, 9 Pt at 2.77 to 2.93", "Pt97": "C102 2.33, 9 Pt at 2.78 to 2.86", "C102": "H103 1.10, H104 1.11, H165 1.30, Si101 1.85, Pt97 2.33", "N114": "C115 1.48, C113 1.48, Si101 1.82, Pt77 2.28", "O164": "H166 0.97, Pt99 2.08", "H165": "C102 1.30"}, "bader_charges_e": {"Pt77": 0.09, "Pt97": 0.05, "C102": -1.08, "N114": -1.33, "O164": -1.05, "H165": 0.4}, "work_function_eV": 3.57, "dipole_e_Å": 2.08, "other_bonds_since_the_reactants": "Pt99–O164 formed"}, {"state": "the path's end", "is": "a minimum", "energy_eV": 0.47, "lengths_Å": {"H165–C102": 1.1, "O164–H165": 2.47, "O164–Pt97": 3.39, "C102–Pt97": 3.24, "N114–Pt77": 2.32}, "bonded_neighbours_Å": {"Pt77": "N114 2.32, 9 Pt at 2.79 to 2.94", "Pt97": "9 Pt at 2.73 to 2.82", "C102": "H104 1.09, H103 1.10, H165 1.10, Si101 1.86", "N114": "C113 1.48, C115 1.48, Si101 1.83, Pt77 2.32", "O164": "H166 0.96, Pt99 2.01", "H165": "C102 1.10"}, "bader_charges_e": {"Pt77": 0.09, "Pt97": -0.06, "C102": -0.81, "N114": -1.33, "O164": -1.01, "H165": 0.06}, "work_function_eV": 3.68, "dipole_e_Å": 1.98, "other_bonds_since_the_reactants": "Pt99–O164 formed"}, {"state": "the surface after the step", "is": "a minimum", "lengths_Å": {"O164–Pt97": 3.37}, "bonded_neighbours_Å": {"Pt77": "9 Pt at 2.75 to 2.80", "Pt97": "9 Pt at 2.73 to 2.80", "O164": "H166 0.97, Pt99 2.00"}, "bader_charges_e": {"Pt77": -0.07, "Pt97": -0.09, "O164": -1.0}, "work_function_eV": 4.13, "dipole_e_Å": 1.56, "other_bonds_since_the_reactants": "Pt99–O164 formed"}, {"state": "the leaving gas", "is": "a molecule of SiC₅H₁₅N", "lengths_Å": {"H165–C102": 1.09}, "bonded_neighbours_Å": {"C102": "H165 1.09, H104 1.09, H103 1.09, Si101 1.88", "N114": "C113 1.45, C115 1.45, Si101 1.73", "H165": "C102 1.09"}, "bader_charges_e": {"C102": -0.72, "N114": -1.51, "H165": -0.01}, "homo_lumo_gap_eV": {"r²SCAN+rVV10": 4.76}}], "vibrations_at_its_top": {"method": "r²SCAN+rVV10, harmonic, with imaginary wavenumbers written as negative", "moving_atoms": "C5H16NOSi", "zero_point_energy_less_the_reactants_eV": -0.06, "wavenumbers_per_cm": [3715, 3107, 3088, 3086, 3078, 3072, 3050, 3023, 3013, 3005, 3004, 2939, 2937, 2919, 2875, 1474, 1467, 1462, 1455, 1452, 1445, 1441, 1438, 1433, 1431, 1408, 1348, 1267, 1257, 1232, 1229, 1167, 1126, 1097, 1016, 971, 906, 863, 840, 827, 805, 763, 736, 709, 678, 665, 597, 584, 537, 458, 443, 391, 375, 352, 332, 325, 286, 286, 263, 249, 242, 221, 213, 202, 178, 146, 139, 115, 82, 65, 60, -1193]}, "positions_Å": {"the saddle": "Pt77 1.42 4.03 13.00; Pt97 0.00 1.60 12.89; Pt99 1.41 -0.87 12.82; Si101 1.23 2.70 16.12; C102 -0.07 1.73 15.22; H103 -0.66 1.06 15.86; H104 -0.81 2.46 14.85; C105 2.91 1.92 16.25; H106 3.58 2.53 16.86; H107 3.39 1.78 15.27; H108 2.82 0.95 16.74; C109 0.66 3.04 17.87; H110 1.30 3.74 18.41; H111 0.69 2.09 18.42; H112 -0.37 3.40 17.92; C113 0.27 5.18 15.65; N114 1.40 4.30 15.26; C115 2.64 4.98 15.70; H116 -0.69 4.70 15.40; H117 0.33 6.12 15.08; H118 0.31 5.41 16.72; H119 3.52 4.43 15.36; H120 2.66 5.09 16.79; H121 2.68 5.98 15.24; O164 1.36 -0.44 14.86; H165 0.63 0.73 14.77; H166 2.27 -0.14 15.00", "the surface after the step": "Pt77 1.41 4.01 12.80; Pt97 0.01 1.63 12.77; Pt99 1.41 -0.78 12.90; O164 1.45 -0.57 14.89; H166 1.16 0.34 15.04"}}], "rates": {"about": "Rates are by transition-state theory, from each named method's energies on r²SCAN+rVV10's structures, with a value for each temperature. The spread is the range of the methods' logarithms. rev-vdW-DF2 and optB88-vdW are close kin, so their agreement shows little. Gases are ideal, with their translation, rigid rotation, symmetry number and spin. Calculated vibrations are r²SCAN+rVV10's harmonic ones, of the whole molecule and of the surface's light atoms that it engages. A small imaginary one counts as real, and any under 50 cm⁻¹ is raised to that. Every site is taken to cover 0.2 nm², to match the calculated one, to ignore its neighbours and to trap each molecule that strikes it while it's empty. Desorption follows from that by detailed balance. “At once” marks a constant over kT/h, about 10¹³ s⁻¹, where this theory fails and no spread is given. A reaction's rate is how fast an unreacted site is converted for good, if that were its only reaction. A layer's group that leaves as a molecule counts as lost only once it's in the gas. The rate includes the wait for a molecule, so it can't exceed the collisions, and methods that all reach that limit may still differ on the barrier. Tunnelling, other conformers and a weakly bound molecule's free gliding are left out, so the spread isn't the whole error. These are single steps on an ideal face, and not rates of growth.", "celsius": [150, 250, 350, 450], "gas_pressure_Pa": 10, "log10_collisions_with_a_site_per_second": [4.8, 4.7, 4.7, 4.7], "the_whole_molecule": {"vibrations": "calculated", "entropy_of_adsorption_J_per_mol_K_at_250_C_and_1_bar": -123, "desorption": {"log10_prefactor_per_second_at_250_C": 14.9, "arrhenius_activation_energy_eV_at_250_C": {"r²SCAN+rVV10": 0.33, "rev-vdW-DF2": 0.21, "optB88-vdW": 0.27}, "log10_rate_constant_per_second": {"r²SCAN+rVV10": [11.0, 11.8, 12.3, 12.6], "rev-vdW-DF2": [12.4, 12.9, "at once", "at once"], "optB88-vdW": [11.7, 12.4, 12.8, 13.0], "spread": [1.4, 1.1, null, null]}}, "log10_share_of_sites_taken_if_it_did_not_react": {"r²SCAN+rVV10": [-6.2, -7.0, -7.6, -7.9], "rev-vdW-DF2": [-7.6, -8.2, -8.5, -8.7], "optB88-vdW": [-6.9, -7.6, -8.1, -8.4], "spread": [1.4, 1.2, 0.9, 0.8]}}, "reactions": [{"equation": "C₅H₁₄NSi* + H₂O → SiMe₃(NMe₂) + OH*", "vibrations": "calculated", "over_its_transition_state_from_the_bound_molecule": {"log10_prefactor_per_second_at_250_C": 11.2, "arrhenius_activation_energy_eV_at_250_C": {"r²SCAN+rVV10": 1.34, "rev-vdW-DF2": 1.32, "optB88-vdW": 1.39}, "log10_rate_constant_per_second": {"r²SCAN+rVV10": [-4.8, -1.8, 0.3, 1.8], "rev-vdW-DF2": [-4.5, -1.5, 0.5, 2.0], "optB88-vdW": [-5.4, -2.3, -0.1, 1.5], "spread": [0.9, 0.8, 0.6, 0.5]}}, "log10_reverse_rate_constant_per_second": {"r²SCAN+rVV10": [5.3, 6.4, 7.1, 7.7], "rev-vdW-DF2": [5.0, 6.1, 6.9, 7.5], "optB88-vdW": [3.6, 5.0, 5.9, 6.6], "spread": [1.7, 1.4, 1.2, 1.1]}, "desorption_of_its_by_product": {"log10_prefactor_per_second_at_250_C": 19.0, "arrhenius_activation_energy_eV_at_250_C": {"r²SCAN+rVV10": 1.18, "rev-vdW-DF2": 0.86, "optB88-vdW": 1.05}, "log10_rate_constant_per_second": {"r²SCAN+rVV10": [4.8, 7.6, 9.4, 10.7], "rev-vdW-DF2": [8.6, 10.6, 11.9, 12.9], "optB88-vdW": [6.4, 8.8, 10.4, 11.6], "spread": [3.8, 3.0, 2.5, 2.2]}}, "log10_chance_that_a_colliding_molecule_reacts_before_it_leaves": {"r²SCAN+rVV10": [-16.4, -13.6, -11.9, -10.8], "rev-vdW-DF2": [-16.9, -14.4, -12.7, -11.4], "optB88-vdW": [-17.2, -14.6, -12.8, -11.5], "spread": [0.8, 1.0, 0.9, 0.7]}, "log10_rate_per_site_per_second": {"r²SCAN+rVV10": [-11.7, -8.8, -7.2, -6.1], "rev-vdW-DF2": [-12.1, -9.7, -8.0, -6.8], "optB88-vdW": [-12.4, -9.9, -8.2, -6.9], "spread": [0.7, 1.1, 1.0, 0.8]}}]}, "notes_on_the_results": {"doubts": ["The layer is crowded, in that its weakest molecule gains 0.4 eV less than a lone one in r²SCAN+rVV10. Any one molecule's loss can relieve that, so a fast loss may only thin the layer."]}, "run_times": ["r²SCAN+rVV10 relaxation, with the learned potential PET-MAD choosing the steps, 5 runs (144 to 166 atoms): 282 to 1,815 s each on 16 vCPUs (AMD EPYC, Intel Xeon).", "r²SCAN+rVV10 single point, with a search for lower electronic states, 8 runs (144 to 166 atoms): 1,874 to 6,328 s each on 16 vCPUs (AMD EPYC, Intel Xeon).", "r²SCAN+rVV10 relaxation of a molecule in the DFT code, with the learned potential PET-MAD choosing the steps, 2 runs (3 to 22 atoms): 14 to 156 s each on 8 vCPUs (AMD EPYC, Intel Xeon).", "r²SCAN+rVV10 single point of a molecule in the DFT code, with a search for lower electronic states, 2 runs (3 to 22 atoms): 15 to 113 s each on 8 vCPUs (AMD EPYC, Intel Xeon).", "search for the step's paths with the learned potential PET-MAD and D3(BJ) (166 atoms): 2,320 s on 32 vCPUs (Intel Xeon).", "r²SCAN+rVV10 search for saddles and their ends in the DFT code, with the learned potential PET-MAD choosing the steps (166 atoms): 6,637 s on 16 vCPUs (AMD EPYC).", "anneals by molecular dynamics, and relaxations with a learned potential, and not DFT (144 atoms): 52 s on one shared H100.", "rev-vdW-DF2 single point of a molecule in the DFT code, with a search for lower electronic states, 2 runs (3 to 22 atoms): 12 to 243 s each on 8 vCPUs (AMD EPYC, Intel Xeon).", "optB88-vdW single point of a molecule in the DFT code, with a search for lower electronic states, 2 runs (3 to 22 atoms): 11 to 225 s each on 8 vCPUs (AMD EPYC, Intel Xeon).", "RPBE single point of a molecule in the DFT code, with a search for lower electronic states, 2 runs (3 to 22 atoms): 7 to 139 s each on 8 vCPUs (AMD EPYC, Intel Xeon).", "rev-vdW-DF2 single point, with a search for lower electronic states (163 atoms): 1,378 s on 16 vCPUs (Intel Xeon).", "optB88-vdW single point, with a search for lower electronic states (163 atoms): 1,359 s on 16 vCPUs (Intel Xeon).", "RPBE single point, with a search for lower electronic states (163 atoms): 1,036 s on 16 vCPUs (AMD EPYC).", "rev-vdW-DF2 single points on 4 structures in the DFT code, with a search for lower electronic states (166 atoms): 6,743 s on 16 vCPUs (Intel Xeon).", "optB88-vdW single points on 4 structures in the DFT code, with a search for lower electronic states (166 atoms): 6,713 s on 16 vCPUs (Intel Xeon).", "RPBE single points on 4 structures in the DFT code, with a search for lower electronic states (166 atoms): 5,100 s on 16 vCPUs (AMD EPYC).", "r²SCAN+rVV10 force constants by finite differences in the DFT code, 8 runs (144 to 166 atoms): 1,836 to 13,545 s each on 16 vCPUs (AMD EPYC, Intel Xeon).", "r²SCAN+rVV10 force constants by finite differences in the DFT code, 2 runs (3 to 22 atoms): 36 to 1,195 s each on 8 vCPUs (AMD EPYC)."]}